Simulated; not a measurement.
{"formula": "Ag6Zn6In", "space_group": "P6/mmm", "property": "plasma frequency and Fermi velocity", "method": {"name": "r²SCAN", "program": "The DFT code and BoltzTraP2 26.3.1", "known_error": "In our tests on 28 metals, its plasma frequencies missed the measured ones by 13% in the median and were mostly too high, most of all in the magnets Fe and FeSn, at 1.7 and 2.6 times the measured."}, "notes": ["BoltzTraP2 interpolated the bands from 520 irreducible k-points. The sums over the Fermi surface are at 300 K, without spin–orbit coupling. The plasma frequency is Drude's, unscreened. All electrons are taken to have one mean free path λ, which isn't calculated. Correlations that make electrons heavier are left out."], "structure": {"cell": {"a": 5.131, "c": 9.386}, "sites": [["Ag", "2c", "1/3", "2/3", 0], ["Ag", "2d", "1/3", "2/3", 0.5], ["Ag", "2e", 0, 0, 0.3555], ["Zn", "6i", 0.5, 0, 0.2495], ["In", "1a", 0, 0, 0]], "relaxed_in": "r²SCAN", "starting_structure": "a calculated one from the Alexandria database"}, "values": {"plasma_frequency_eV": 5.89, "rms_fermi_velocity_1e5_m_per_s": 10.2, "resistivity_times_mean_free_path_1e-16_ohm_m2": 15.3, "lowest_plasma_frequency_eV": 5.65, "highest_plasma_frequency_eV": 6.34, "resistivity_times_mean_free_path_along_best_axis_1e-16_ohm_m2": 13.8, "resistivity_times_mean_free_path_along_worst_axis_1e-16_ohm_m2": 16.1}, "ground_state": {"method": "r²SCAN", "program": "dft", "energy_above_hull_meV_per_atom": 31, "magnetic_order": "none"}, "notes_on_the_results": {"notes": ["The plasma frequency is 5.65 eV in the ab plane and 6.34 along c, with a root mean square of 5.89. On their own k-mesh, these sums have 0.21 states per eV and atom at the Fermi level.", "The resistivity times λ is 16.1 × 10⁻¹⁶ Ω m² in the ab plane and 13.8 along c, with a harmonic mean of 15.3."]}, "run_times": {"this_property": ["r²SCAN single point with band energies (13 atoms, 320 k-points, bands at 36 k-points): 32 s on 4 vCPUs (Intel Xeon).", "r²SCAN single point with band energies, 6 runs (13 atoms, 320 k-points): from 11 s (bands at 84 k-points) to 46 s (bands at 320 k-points) on 16 vCPUs (Intel Xeon), summing to 2.9 min.", "BoltzTraP2, band interpolation and Boltzmann transport, 4 runs (13 atoms, 7 bands): from 10 s (222 irreducible k-points) to 21 s (520 irreducible k-points) on 4 vCPUs (AMD EPYC), summing to 56 s.", "Together these used 52 vCPU-minutes."]}}